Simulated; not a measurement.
{"formula": "PdAl2", "space_group": "Fm-3m", "property": "lattice thermal conductivity", "of": {"temperature_K": 600}, "method": {"name": "the phonons' Boltzmann equation with three-phonon, four-phonon and isotope scattering but none by electrons, and wave-like tunnelling between branches, on forces from r²SCAN", "program": "The DFT code, phono3py 4.13 and FourPhonon 1.3, with our own scripts for the force constants", "known_error": "In our tests near 300 K, some in PBEsol, crystals that were too anharmonic for this method or had imaginary modes came out at 0.3 to 4 times the measured value."}, "notes": ["In r²SCAN the crystal has no gap, or one of under 0.1 eV. Heat that electrons carry, which is most of a good metal's, is left out, and so is their scattering of phonons. In our test, InAs, InSb and black phosphorus, whose calculated gaps are under 0.1 eV, came within 13% of their measured conductivities. Cu, TiC and θ-TaN came within 15% of the lattice's part in published calculations that have that scattering, but W was 4 times as high. Al was about 2 to 3.5 times as high as published even without it.", "The supercells' electrons are smeared by 0.2 eV, which weakens any anomaly that comes from the Fermi surface.", "Wavevectors q are in the reciprocal axes of the conventional cell."], "caution": "Some of these results are doubtful; see the notes after them.", "structure": {"cell": {"a": 5.902}, "sites": [["Pd", "4a", 0, 0, 0], ["Al", "8c", 0.25, 0.25, 0.25]], "relaxed_in": "r²SCAN", "starting_structure": "a calculated one from the Materials Project"}, "values": {"conductivity_W_per_m_K": null}, "ground_state": {"method": "r²SCAN", "program": "dft", "energy_above_hull_meV_per_atom": 39, "magnetic_order": "none"}, "notes_on_the_results": {"notes": ["The conductivity isn't settled at 600 K, since in displacements as large as thermal motion's the cubic forces are 30.4% of the harmonic ones, and we trust this perturbation theory only up to 30%. The fitted force constants give no imaginary phonon.", "The solution itself came to 5.40 W/(m K), as a mean over directions. That and the figures below may be far off, and count as no values. In our tests, crystals that were too anharmonic mostly came out at 0.4 to 0.9 times their measured conductivities, but CuI at 4 times. The force constants were fitted to the forces in 70 randomly displaced supercells, without the long-range forces of Born charges, which need a gap.", "The heat capacity is 2.36 MJ/(m³ K). In displacements as large as classical thermal motion's, the cubic forces are 30% of the harmonic ones. The strongest bonds set that figure, which says little of a loosely held atom. Over all the modes, most of which carry little heat, the phonons' widths are on average 2.9% of their frequencies. Four-phonon collisions make 19% of the scattering of those that carry the heat.", "Half of the heat is carried by phonons below 73 cm⁻¹, and nine tenths below 248, in a spectrum that reaches 314 and whose widest gap runs from 166 to 198. Half is carried by free paths of over 18 nm, in modes that hold 1.5% of the heat capacity. Half is carried by phonons that are faster than 2.6 km/s, and half by those that live longer than 6.0 ps. These medians follow whichever modes still carry the heat, so more scattering can raise them.", "By frequency, in steps of 50 cm⁻¹ from zero, the shares of the heat are 31, 40, 13, 0, 6 and 9%, with 1% above 300. By branch, counted from the lowest at each wavevector, the first 6 carry 20, 24, 40, 2, 2 and 3%, and the other 3 together 8%.", "These are the 8 modes with the largest shares of the heat on this mesh of 4,913 wavevectors, each with its number of equivalent wavevectors, its frequency, speed and lifetime, and their joint share: branch 3 at q = (1/17, 1/17, 1/17), ×8, 34 cm⁻¹, 5.7 km/s, 61 ps, 9.1%; branch 3 at q = (2/17, 0, 0), ×6, 38 cm⁻¹, 5.5 km/s, 66 ps, 6.4%; branch 3 at q = (3/17, 1/17, 1/17), ×24, 62 cm⁻¹, 5.2 km/s, 14 ps, 3.7%; branch 3 at q = (2/17, 2/17, 0), ×12, 54 cm⁻¹, 5.4 km/s, 20 ps, 3.1%; branch 3 at q = (4/17, 2/17, 0), ×24, 81 cm⁻¹, 4.7 km/s, 11 ps, 2.1%; branch 3 at q = (3/17, 3/17, 1/17), ×24, 80 cm⁻¹, 4.8 km/s, 9.3 ps, 1.9%; branch 3 at q = (5/17, 1/17, 1/17), ×24, 91 cm⁻¹, 4.3 km/s, 11 ps, 1.7%; branch 3 at q = (5/17, 3/17, 1/17), ×48, 102 cm⁻¹, 4.0 km/s, 5.6 ps, 1.5%. The modes nearest Γ also stand for the longer waves that the mesh misses, so their shares, and those of the lowest frequencies, depend on the mesh. The four-phonon rates are sampled at random, so the lifetime and share of a mode that is scattered mostly that way can be far off.", "It would be 28% higher without four-phonon scattering, 1% higher with one isotope of each element, and 2% lower by relaxation times, which treat every collision as resisting the flow. Tunnelling between modes gives 4% of it, or 0.21 W/(m K), which is left out of the shares of the heat above. Tunnelling isn't calculated again for any figure in grains, with one isotope or without four-phonon scattering. Our own correction for the longest sound waves, which phono3py's mesh samples poorly, gives 9% of the conductivity. In grains of 100 nm, whose walls scatter every phonon, it is 3.91 W/(m K), or 72% as much.", "A separate calculation of its harmonic spectrum, by frozen waves, found no imaginary mode at its own wavevectors."]}, "run_times": {"this_property": ["Drawing of randomly displaced supercells: 1 s on 4 vCPUs (Intel Xeon).", "r²SCAN single point, 74 runs: from 7 s (18 atoms, 60 k-points) to 33 s (30 atoms, 90 k-points) on 16 vCPUs, summing to 17 min.", "phono3py and FourPhonon, phonon Boltzmann transport with three-phonon scattering and randomly sampled four-phonon processes, after a fit of force constants to given forces (3 atoms, 4,913 three-phonon q-points): 79 s on 16 vCPUs (AMD EPYC).", "Together these used 5.0 vCPU-hours."]}}